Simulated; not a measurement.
{"formula": "Sr5Cu3", "space_group": "I4/mcm", "property": "optical response and colour of a metal", "method": {"name": "r²SCAN", "program": "dft", "known_error": "In our tests on 21 metals, its reflectance near 633 nm missed the measured one by 4 percentage points in the median, but by 19 to 28 in copper, TiN and AuAl₂, and in an earlier test by 38 in VN."}, "notes": ["The spectrum is that of independent particles, without local fields or spin–orbit coupling. The free electrons' damping isn't calculated, but taken as 0.1 eV. The transitions between bands are smeared by 0.1 eV, and their lifetimes, which would smooth peaks and dips, are left out.", "A reflectance is a flat surface's at normal incidence, and the colour is that of its mirror reflection in daylight. They and ε are means over polarisations. The film is free-standing and has that mean ε, and the sunlight is AM1.5G. The sphere is far smaller than the wavelength, and a value for a range is a mean over photon energy.", "r²SCAN puts the filled d bands of Cu too high, so any transitions from them begin too low, in a true metal by some tenths of an eV.", "The lowest plasmon is taken as the first energy at which ε₁ rises through zero with an ε₂ under 2, or under 5 if that zero is sharp. The strongest peak of energy loss can lie far higher."], "values": {"unscreened_plasma_energy_of_free_electrons_eV": 2.12, "least_unscreened_plasma_energy_over_polarisations_eV": 2.07, "polarisation_of_plasmon_and_onset": "none, as they are those of the mean ε", "lowest_plasmon_eV": 6.36, "interband_onset_eV": null, "reflectance_percent": {"450 nm": 53, "550 nm": 62, "633 nm": 67, "650 nm": 68}, "permittivity_at_633_nm": {"ε1": -8.6, "ε2": 8.3}, "interband_ε2": {"0.5 eV": 68, "0.75 eV": 51, "1 eV": 37, "1.25 eV": 21, "1.5 eV": 15, "2 eV": 7.9, "3 eV": 4.2, "5 eV": 1.9}, "plasmonic_quality_−ε1/ε2_at_633_nm": 1.0, "colour_CIELAB": {"L*": 83, "a*": -1, "b*": 9, "C*": 9}, "sunlight_absorbed_by_an_opaque_piece_percent": 35, "daylight_through_a_10_nm_film_percent": 48, "width_of_hyperbolic_range_eV": 0.0, "absorption_of_a_small_sphere_in_water_um2_per_um3": {"400 to 700 nm": 44, "700 to 1350 nm": 6.0}, "mean_interband_ε2_from_800_to_2500_nm": 36}, "structure": {"cell": {"a": 8.142, "c": 15.935}, "sites": [["Sr", "4c", 0, 0, 0], ["Sr", "16l", 0.1737, 0.6737, 0.1429], ["Cu", "4a", 0, 0, 0.25], ["Cu", "8h", 0.395, 0.895, 0]], "relaxed_in": "r²SCAN", "starting_structure": "a guess, made by putting other elements into a known structure and scaling its cell"}, "ground_state": {"method": "r²SCAN", "program": "dft", "energy_above_hull_meV_per_atom": 80, "magnetic_order": "none"}, "notes_on_the_results": {"notes": ["The free electrons' plasma energy is 2.12 eV (2.2 across c and 2.1 along c). With the transitions between bands, the lowest plasmon lies at 6.36 eV, where the mean ε₁ rises through zero and ε₂, with the free electrons' part, is 1.4. By axis, the lowest plasmons are: 6.27 eV across c and 6.48 eV along c.", "The mean ε₂ of the transitions between bands is already over 1 at 0.3 eV, the lowest energy that is looked at, so no onset is given. A clear window, in which it stays under 1 just above the plasmon, is looked for only where the plasmon lies under 5 eV.", "At 633 nm, depending on the polarisation, it reflects 68% across c and 64% along c, a contrast of 3 points by the unrounded values.", "Between 0.5 and 5 eV, a small sphere of it in water absorbs with its most prominent peak at 4.50 eV, where its cross-section for each volume is 120 μm² per μm³ and ε is −1.8 + 2.4i for the polarisation that absorbs most. The sphere's plasmon needs ε₁ near −3.5 and a small ε₂.", "From 7.23 eV to 7.86 eV, ε₁ is negative for one polarisation and positive for another, and that is the widest of several such stretches. But to count as hyperbolic it has to be larger in size than ε₂ in both, and no such range is 0.05 eV wide. Within that stretch it comes nearest at 7.64 eV, where ε is 0.11 + 1.3i across c and −0.14 + 1.3i along c."]}, "run_times": {"this_property": ["r²SCAN single point with independent-particle optics (16 atoms, 147 k-points, 299 bands, k·p interpolation between the k-points): 7.1 min on 4 vCPUs (Intel Xeon)."]}}